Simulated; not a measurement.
{"formula": "Ti3Nb2Pt", "space_group": "Cmmm", "property": "orbital make-up of the electronic states", "method": {"name": "r²SCAN, with Löwdin's projections of the states", "program": "our DFT code", "known_error": "In our tests on 61 crystals, our DFT code and VASP agreed within 0.05 eV on a centre and 1 point on a share nine times in ten, but another choice of orbitals often changes a share by 10 to 60% of itself, and typically moves a centre by 0.1 eV, or by 0.3 for an early metal's d and 0.7 for a metal's p."}, "notes": ["Our DFT code projects the states on free atoms' orbitals, made orthogonal by Löwdin's method, and our own script averages over energy, so counts and shares are approximate.", "A shell's centre is the mean energy of the middle 80% of its filled states, over all its element's atoms, and its marks are the means around their 10% and 90% points. Its count includes its share of the bonds, so a formally empty shell has one too.", "Energies are from the Fermi level, and states are counted down to −12 eV, or −17 for Ti 3d and Nb 4d. A shell may have gaps between its marks, so its centre is a mean and needn't be a level. Weight in a distant band can pull a mark far out, and the centre too.", "Densities of states are of both spins, and are converged to about 5%, except beside narrow peaks and in dips. Those at the Fermi level are averaged over about 0.1 eV, so beside a steep edge they take in its tail.", "The rest of the states lies in shells that aren't named, such as most elements' outer s, or in no orbital, as between the atoms. Most metals' empty p shells aren't projected on, so their neighbours' counts and shares take in part of that weight.", "These states are calculated without spin–orbit coupling, which would split Pt 5d."], "structure": {"cell": {"a": 4.468, "b": 13.519, "c": 6.546}, "sites": [["Ti", "4k", 0, 0, 0.2582], ["Ti", "8n", 0, 0.3313, 0.2556], ["Nb", "2b", 0.5, 0, 0], ["Nb", "2c", 0.5, 0, 0.5], ["Nb", "4i", 0, 0.1672, 0], ["Pt", "4j", 0, 0.1672, 0.5]], "relaxed_in": "r²SCAN", "starting_structure": "a calculated one from the Alexandria database"}, "values": {"filled_shells": {"Ti 3d": {"electrons_per_atom": 2.8, "centre_eV": -1.52, "lower_mark_eV": -4.1, "upper_mark_eV": -0.3}, "Nb 4d": {"electrons_per_atom": 4.5, "centre_eV": -1.56, "lower_mark_eV": -3.4, "upper_mark_eV": -0.4}, "Pt 5d": {"electrons_per_atom": 8.8, "centre_eV": -4.29, "lower_mark_eV": -5.1, "upper_mark_eV": -2.8}}, "states_at_the_fermi_level_per_eV_per_atom": 1.06, "mean_states_per_eV_per_atom_in_ranges_from_the_fermi_level": {"−1.5 to 0 eV": 1.2, "−0.3 to 0 eV": 1.15, "0 to 0.3 eV": 0.98, "0 to 1.5 eV": 0.96}, "shares_at_the_fermi_level_percent": {"Ti 3d": 51, "Nb 4d": 32, "Pt 5d": 3, "the rest": 15}, "states_at_the_fermi_level_per_eV_per_atom_of_its_element": {"Ti 3d": 1.08, "Nb 4d": 1.01, "Pt 5d": 0.18}}, "ground_state": {"method": "r²SCAN", "program": "our DFT code", "energy_above_hull_meV_per_atom": 94, "magnetic_order": "none"}, "notes_on_the_results": {"notes": ["Within 1.5 eV of the Fermi level the density of states, per eV and atom and averaged over about 0.1 eV, is highest (1.58) at −0.55 eV. It stays above half of that from −1.23 to +0.28 eV. Within 1.5 eV of the Fermi level it is lowest (0.67) at +0.40 eV."]}, "run_times": {"this_property": ["Our DFT code, r²SCAN single point with density of states (12 atoms, 486 k-points, 2,560-point k-mesh for the density of states): 49 s on 16 vCPUs (Intel Xeon)."]}}